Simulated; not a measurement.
{"formula": "Sr5CaTe6", "space_group": "C2/m", "property": "phonon spectrum", "method": {"name": "harmonic phonons by finite displacements in r²SCAN+rVV10", "program": "The DFT code for the forces and phonopy 4.13 for the interpolation, with our own scripts for the force constants and sums", "known_error": "In our tests of r²SCAN on insulators without moments, the highest optical frequency at Γ, without any longitudinal shift, was typically 1.3% from the measured one (91 crystals) and the entropy at 298 K 1.2% (62), with nine in ten within about 6 and 4%, but one soft polar mode was 30% too low."}, "notes": ["The force constants are from frozen waves at 6 distinct wavevectors, on a superlattice that is at least 16 Å across.", "The LO–TO splitting is from Born charges and ε∞ found by perturbation theory with r²SCAN.", "The optical frequencies at Γ are without the shift of the longitudinal modes.", "The sums over the modes are given whether or not the crystal survives to each temperature, and leave out anharmonicity and thermal expansion.", "An instability between the calculated wavevectors could be missed, as could a weak one to a uniform strain.", "The Debye temperature is that of a Debye spectrum with the same mean frequency, and can lie far from the usual one, which rests on the sound waves.", "The dispersion's lines are in the reciprocal axes of the conventional cell, and run from Γ up to the wave that doubles the primitive cell. A point with * is interpolated, which is least sure for the lowest branches, and can make a real mode imaginary. At ζ = 0 the longitudinal modes have their shift for that direction.", "Wavevectors q are in the reciprocal axes of the conventional cell. After ≡ comes the shortest equivalent one.", "The values leave out spin–orbit coupling.", "The remaining notes are on the crystal's structure and ground state.", "The gap in r²SCAN+rVV10 is typically 20 to 30% too narrow, by our tests.", "With spin–orbit coupling a gap in r²SCAN+rVV10 is usually too narrow, so it needn't be nearer the real one than the gap without."], "structure": {"cell": {"a": 8.102, "b": 14.033, "c": 8.101, "beta": 109.48}, "sites": [["Sr", "2a", 0, 0, 0], ["Sr", "4g", 0, 0.3318, 0], ["Sr", "4h", 0, 0.1662, 0.5], ["Ca", "2d", 0, 0.5, 0.5], ["Te", "4i", 0.2561, 0, 0.7462], ["Te", "8j", 0.2449, 0.3368, 0.7455]], "relaxed_in": "r²SCAN+rVV10", "starting_structure": "a calculated one from the Alexandria database"}, "values": {"has_imaginary_modes": false, "highest_frequency_cm-1": 184, "optical_frequencies_at_gamma_cm-1": [67, 68, 69, 72, 74, 74, 76, 80, 85, 88, 95, 97, 98, 100, 101, 101, 109, 110, 111, 115, 116, 126, 126, 129, 130, 131, 132, 132, 134, 136, 154, 154, 169], "highest_longitudinal_frequency_at_gamma_cm-1": 184, "frequencies_at_zone_boundary_cm-1": {"q = (1, 0, 0) ≡ (0, 1, 0)": [41, 42, 51, 51, 63, 65, 69, 73, 74, 74, 76, 79, 81, 86, 88, 96, 100, 101, 102, 109, 110, 112, 115, 119, 128, 130, 130, 131, 132, 132, 134, 136, 153, 154, 169, 176], "q = (1/2, 1/2, 0)": [43, 46, 58, 60, 62, 64, 65, 68, 77, 81, 81, 84, 85, 85, 87, 88, 89, 93, 106, 116, 117, 120, 120, 124, 124, 125, 127, 129, 130, 132, 135, 138, 153, 153, 157, 173], "q = (1/2, 1/2, 1/2)": [49, 50, 50, 52, 54, 56, 57, 58, 75, 76, 80, 85, 87, 93, 95, 95, 98, 101, 101, 109, 114, 114, 117, 122, 122, 127, 130, 131, 132, 132, 133, 136, 148, 156, 165, 170], "q = (1, 0, 1/2) ≡ (0, 1, 1/2)": [50, 50, 52, 53, 63, 65, 67, 67, 67, 68, 77, 81, 85, 87, 96, 97, 102, 104, 108, 112, 113, 116, 119, 123, 124, 127, 127, 128, 130, 131, 137, 140, 142, 157, 160, 160], "q = (0, 0, 1/2)": [52, 52, 54, 54, 67, 68, 70, 70, 72, 73, 74, 76, 77, 79, 93, 95, 98, 100, 105, 112, 114, 116, 118, 119, 123, 125, 126, 130, 131, 134, 135, 135, 153, 154, 164, 184]}, "dispersion_cm-1": {"(ζ, 0, 0)": {"ζ = 0": [0, 0, 0, 67, 69, 69, 71, 74, 74, 76, 80, 85, 88, 95, 97, 98, 100, 101, 102, 109, 110, 112, 115, 117, 126, 126, 129, 131, 132, 132, 134, 136, 148, 154, 168, 182], "ζ = 1/2*": [51, 51, 53, 54, 64, 66, 67, 68, 69, 73, 76, 76, 80, 87, 94, 96, 101, 101, 108, 112, 113, 114, 118, 122, 124, 125, 128, 131, 131, 132, 133, 139, 146, 156, 157, 176], "ζ = 1": [41, 42, 51, 51, 63, 65, 69, 73, 74, 74, 76, 79, 81, 86, 88, 96, 100, 101, 102, 109, 110, 112, 115, 119, 128, 130, 130, 131, 132, 132, 134, 136, 153, 154, 169, 176]}, "(0, ζ, 0)": {"ζ = 0": [0, 0, 0, 67, 69, 69, 71, 74, 74, 76, 80, 85, 88, 95, 97, 98, 100, 101, 102, 109, 110, 111, 115, 116, 126, 129, 130, 130, 132, 132, 134, 136, 146, 153, 169, 182], "ζ = 1/2*": [21, 33, 42, 57, 59, 66, 67, 69, 73, 78, 80, 85, 85, 89, 92, 100, 101, 102, 103, 104, 109, 113, 116, 122, 123, 129, 131, 131, 133, 133, 133, 136, 149, 159, 164, 179], "ζ = 1": [41, 42, 51, 51, 63, 65, 69, 73, 74, 74, 76, 79, 81, 86, 88, 96, 100, 101, 102, 109, 110, 112, 115, 119, 128, 130, 130, 131, 132, 132, 134, 136, 153, 154, 169, 176]}, "(0, 0, ζ)": {"ζ = 0": [0, 0, 0, 67, 69, 69, 71, 74, 74, 76, 80, 85, 88, 95, 97, 98, 100, 101, 101, 109, 110, 112, 115, 118, 126, 126, 130, 131, 132, 132, 134, 136, 153, 154, 161, 184], "ζ = 1/4*": [28, 28, 38, 68, 68, 69, 70, 72, 74, 76, 76, 79, 79, 94, 95, 96, 99, 100, 107, 108, 112, 113, 115, 118, 124, 126, 128, 131, 133, 134, 134, 134, 153, 154, 162, 184], "ζ = 1/2": [52, 52, 54, 54, 67, 68, 70, 70, 72, 73, 74, 76, 77, 79, 93, 95, 98, 100, 105, 112, 114, 116, 118, 119, 123, 125, 126, 130, 131, 134, 135, 135, 153, 154, 164, 184]}}, "density_of_states": {"bin_width_cm-1": 10, "percent_of_modes": [0, 0, 1, 2, 3, 7, 9, 10, 9, 9, 7, 9, 12, 13, 2, 3, 4, 2, 0]}, "mean_frequency_cm-1": 102, "mean_frequency_by_element_cm-1": {"Sr": 108, "Ca": 145, "Te": 90}, "debye_temperature_of_the_mean_frequency_K": 196, "widest_gap_cm-1": 0, "zero_point_energy_meV_per_atom": 19.0, "vibrational_free_energy_meV_per_atom": {"50 K": 18, "100 K": 11, "200 K": -18, "298 K": -59, "600 K": -228, "1000 K": -513}, "vibrational_entropy_J_per_K_mol_atoms": {"50 K": 7.4, "100 K": 19.3, "200 K": 34.9, "298 K": 44.5, "600 K": 61.8, "1000 K": 74.5}, "isochoric_heat_capacity_J_per_K_mol_atoms": {"50 K": 13.0, "100 K": 20.7, "200 K": 23.7, "298 K": 24.4, "600 K": 24.8, "1000 K": 24.9}, "isochoric_specific_heat_at_298_K_J_per_g_K": 0.235, "mean_on_site_force_constant_N_per_m": {"Sr": 66, "Ca": 52, "Te": 68}, "rms_displacement_along_one_axis_at_298_K_Å": {"Sr": 0.109, "Ca": 0.116, "Te": 0.105}, "rms_displacement_along_one_axis_at_0_K_Å": {"Sr": 0.045, "Ca": 0.057, "Te": 0.041}, "rms_displacement_by_axis_at_298_K_Å": {"Sr": {"a": 0.109, "b": 0.109, "c": 0.109}, "Ca": {"a": 0.116, "b": 0.116, "c": 0.117}, "Te": {"a": 0.105, "b": 0.105, "c": 0.105}}}, "ground_state": {"method": "r²SCAN+rVV10", "program": "dft", "energy_above_hull_meV_per_atom": 6, "magnetic_order": "none"}, "notes_on_the_results": {"notes": ["The zone's boundary is listed only where a wave doubles the cell. The softest mode there has 58% of its kinetic energy on Te and 42% on Sr.", "The spectrum has no gap wider than 6 cm⁻¹."]}, "run_times": {"this_property": ["r²SCAN+rVV10 single point (12 atoms, 4×4×4 k-mesh): 29 s on 4 vCPUs (AMD EPYC).", "r²SCAN+rVV10 single point, 98 runs: from 11 s (12 atoms, 4×4×4 k-mesh) to 40 s (24 atoms, 32 k-points) on 16 vCPUs (AMD EPYC), summing to 43 min.", "r²SCAN DFPT permittivity and Born charges with their ground state (12 atoms, 36 k-points, further k-points of its own for the field's response): 34 s on 16 vCPUs (AMD EPYC).", "phonopy, phonon spectrum and thermal properties from given force constants (12 atoms): 2 s on 4 vCPUs (AMD EPYC).", "phonopy, phonon density of states from given force constants (12 atoms): 2 s on 4 vCPUs (AMD EPYC).", "phonopy, phonon dispersion from given force constants (12 atoms): 1 s on 4 vCPUs (AMD EPYC).", "Together these used 12 vCPU-hours."]}}